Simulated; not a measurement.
{"formula": "BN", "space_group": "R3m", "property": "relaxed structure and formation energy", "method": {"name": "r²SCAN+rVV10", "program": "dft", "known_error": "On layered crystals in our tests, it missed measured formation enthalpies by 0.08 eV per atom and volumes by 1.9% on average. Its competing phases and elements may have used any of our builds. Put on one zero, their energies agreed within 0.13 meV per atom in nine of ten, but about one magnetic run in fifty ended in another state."}, "notes": ["The hull is built from a list of measured and predicted phases of these elements, in the same method. Most of those were relaxed by a learned potential and then loosely by DFT, which in a few left the potential's cell as it was.", "The formation energy is relative to α-rhombohedral B and N₂ molecules.", "The gap in r²SCAN+rVV10 is typically 20 to 30% too narrow, by our tests."], "values": {"formation_energy_eV_per_atom": -1.41, "energy_above_hull_meV_per_atom": 0, "cohesive_energy_eV_per_atom": 6.96, "band_gap_eV": 4.61, "gap_is_direct": false, "least_direct_gap_eV": 5.32, "density_g_per_cm3": 2.34, "volume_Å3_per_atom": 8.81, "magnetic_order": "none", "dimensions_of_bonding": 2, "is_polar": true, "nearest_neighbours_Å": {"B–N": 1.44}, "neighbours": {"B": "3 N at 1.44 Å", "N": "3 B at 1.44 Å"}, "lowest_mixture_of_other_formulas": [{"formula": "B13N2", "space_group": "R-3m", "share_of_atoms": 0.577, "formation_energy_eV_per_atom": -0.243, "structure_is_from": "the Materials Project"}, {"formula": "N2", "space_group": "P4_2/mnm", "share_of_atoms": 0.423, "formation_energy_eV_per_atom": -0.047, "structure_is_from": "the Materials Project"}], "energy_above_that_mixture_meV_per_atom": -1250}, "measured": ["Measured on BN (phase not stated): cohesive energy 308.48 kcal/mol, or 6.6885 eV per atom (single crystal, atomization enthalpy at 298.15 K).", "Measured on BN (cubic, F-43m): cohesive energy 6.5 eV per atom (corrected for zero-point energy).", "Measured on BN (phase not stated): cohesive energy 6.68 eV per atom (heats of formation).", "Measured: density 2.29 g/cm³ (r-BN).", "Measured: density 2.25 g/cm³ (rhombohedral).", "Measured: formation enthalpy -247.6 kJ/mol, or -1.283 eV/atom (r-BN (rhombohedral), 298 K, derived from measured w-BN to r-BN transformation enthalpy, transformation enthalpy calorimetry).", "Measured: formation enthalpy -247.6 kJ/mol (r-BN (rhombohedral), 298 K, derived from measured w-BN to r-BN transformation enthalpy, transformation enthalpy calorimetry).", "Measured: optical gap 5.95 eV (3-layer polytype, 8 K, micro-photoluminescence).", "Measured on BN (hexagonal (h-BN), P63/mmc): smallest direct gap 6.45 eV (film, doped, 300 K, photocurrent excitation spectroscopy).", "Measured on BN (hexagonal layered, P63/mmc): smallest direct gap 6.36 eV (film, 300 K, photocurrent excitation spectroscopy).", "Measured on BN (F-43m): volume 5.91 Å³/atom (diffraction)."], "structure": {"cell": {"a": 2.5, "c": 9.76}, "sites": [["B", "3a", 0, 0, 0], ["N", "3a", 0, 0, 0.333]], "relaxed_in": "r²SCAN+rVV10", "before_relaxation": {"source": "a calculated one from the Materials Project", "space_group": "P1", "cell": {"a": 2.508, "b": 2.508, "c": 3.274, "alpha": 101.11, "beta": 101.11, "gamma": 119.81}, "sites": [["B", "1a", 0, 0, 0], ["N", "1a", 0.2943, 0.6343, 0.9832]]}}, "notes_on_the_results": {"notes": ["DFT reaches this structure both by itself and after a learned potential has taken the relaxation's first steps. No distortion of lower symmetry was looked for, except any that an order of spins or orbitals brings, so the crystal may be unstable against one.", "The crystal's relaxation began in space group P1 with 2 atoms in the primitive cell, and ended within 0.03 Å of the higher symmetry of space group R3m.", "Through its 3 N, B shares corners with 6 B (B–N–B 120°).", "The strongest bonds, judged by their lengths, form layers, and the shortest contact between those is B–N at 3.25 Å.", "Another structure of this formula, a measured one (COD 9008997) in space group P6_3/mmc, lies 1 meV per atom above the crystal, which counts as a tie, and has nearly the same volume.", "No moments survive from a start with parallel spins.", "The band gap is indirect, from a point near k = (0.31, 0.31, 0) to the zone-boundary point k = (0, 0.5, 1). The least direct gap lies at a point near k = (0.33, 0.32, 0.05). Here k is in the reciprocal axes of the conventional cell."]}, "run_times": {"relaxation_and_ground_state": ["The learned potential PET-MAD, first guess at the structure, which DFT may not use (2 atoms): 12 s on 4 vCPUs (AMD EPYC).", "r²SCAN+rVV10 single point, 2 runs (2 atoms, 486 k-points, spin-polarised): 13 to 15 s each on 4 vCPUs (Intel Xeon).", "r²SCAN+rVV10 relaxation, 7 runs (2 atoms): from 4 s (486 k-points, 2 steps) to 11 s (384 k-points, 7 steps) on 4 vCPUs, summing to 48 s.", "r²SCAN+rVV10 single point with band energies, 3 runs (2 atoms, 486 k-points): from 4 s (bands at 30 k-points) to 9 s (bands at 775 k-points) on 4 vCPUs, summing to 19 s.", "Together these used 7.1 vCPU-minutes."]}}